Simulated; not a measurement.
{"formula": "Ba2YTaS6", "space_group": "Fm-3m", "property": "electric field gradients and quadrupole couplings", "method": {"name": "r²SCAN+rVV10", "program": "dft", "known_error": "In our tests on 74 crystals, 83 quadrupole couplings of various elements lay typically 10% from the measured ones, and within 25% four times in five, though small ones can be far off."}, "notes": ["The gradients are for atoms at rest. Vzz is the tensor's principal value of largest size. A coupling is the size of eQVzz/h, for the isotope's tabulated quadrupole moment Q (Stone, IAEA, INDC(NDS)-0833, 2021).", "Spin–orbit coupling is left out, which can move the gradients at and beside Ta. In our tests it moved some heavy elements' by next to nothing, and Bi's in Bi₂Se₃ by over half."], "caution": "The crystal's structure or ground state is in some doubt; see the notes after the results.", "structure": {"cell": {"a": 10.07}, "sites": [["Ba", "8c", 0.25, 0.25, 0.25], ["Y", "4a", 0, 0, 0], ["Ta", "4b", 0.5, 0.5, 0.5], ["S", "24e", 0.2604, 0, 0]], "relaxed_in": "r²SCAN+rVV10", "starting_structure": "a calculated one from the Open Quantum Materials Database"}, "values": {"sites": {"Ba": {"Vzz_1e21_V_per_m2": 0.0}, "Y": {"Vzz_1e21_V_per_m2": 0.0}, "Ta": {"Vzz_1e21_V_per_m2": 0.0}, "S": {"Vzz_1e21_V_per_m2": 0.82, "asymmetry": 0.0, "Vzz_axis": "along ⟨100⟩ (along its bonds to Ta and Y)", "isotope": "33S", "quadrupole_coupling_size_MHz": 1.37, "highest_NQR_line_MHz": 0.685}}}, "ground_state": {"method": "r²SCAN+rVV10", "program": "dft", "energy_above_hull_meV_per_atom": 76, "magnetic_order": "none"}, "notes_on_the_results": {"notes": ["Among the atoms of S, Vzz lies along 3 different directions.", "By Löwdin's projections, S's p orbital along the axis of Vzz holds 1.54 electrons, and the two across it 1.61 each on average. These counts move charge from anions to cations, so they compare only between sites with like neighbours, and to about 0.03 electron. In our tests an imbalance of under 0.2 electron followed the gradient poorly.", "The remaining notes are on the crystal's structure and ground state.", "At its size, the gap in r²SCAN+rVV10 is typically 20 to 40% too narrow, by our tests, and can be under half the real one."]}, "run_times": {"this_property": ["r²SCAN+rVV10 single point with electric field gradients (10 atoms, 6×6×6 k-mesh): 14 s on 4 vCPUs (AMD EPYC).", "r²SCAN+rVV10 single point (10 atoms, 6×6×6 k-mesh): 14 s on 4 vCPUs (AMD EPYC).", "Together these used 1.9 vCPU-minutes."]}}